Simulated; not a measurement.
{"formula": "TiPo", "space_group": "P6_3/mmc", "property": "surface energy and work function", "of": {"face": "(0 0 0 1)", "termination": "half a plane of Po, with Ti at 1.75 Å beneath it as cut"}, "method": {"name": "r²SCAN on a slab", "program": "dft", "known_error": "In our r²SCAN tests on four faces of Fe and Ni, work functions were 0.25 to 1.0 eV too low, and Fe's mean surface energy matched measurement; other magnets' are untested."}, "notes": ["The surface stress is rough: in our test on one face of a metal, it went from 0.8 to 1.9 N/m with the mesh and the thickness.", "The moments are sizes, for each element's outermost atoms, however deep those lie. Each is within a sphere whose radius is about 0.4 of its atom's shortest bond, so a change in that bond at the face changes the value by that alone.", "The cut leaves half of one plane on each side, and a face that ends in a whole plane can have very different values.", "The cut breaks 20.0 Ti–Po (2.96 to 2.99 Å) and 6.7 Ti–Ti (3.49 Å) bonds per nm², for the two new faces together.", "The values leave out spin–orbit coupling.", "The remaining notes are on the crystal's structure and ground state.", "A real form can lie above another if it is made at high pressure or temperature. DFT can also misrank two forms, as r²SCAN puts rutile above anatase, and hcp Co above bcc.", "Nearly all the compounds of Po from which the hull is built are copies of like elements' compounds, so a missing competing phase is likelier than usual.", "A non-collinear magnetic order, of which none was calculated, may be lower.", "r²SCAN can give a metal moments that are too large, or that the real one lacks, and can choose the wrong order."], "caution": "Some of these results are doubtful; see the notes after them.", "values": {"surface_energy_J_per_m2": null, "work_function_eV": 4.44, "tensile_surface_stress_averaged_over_directions_N_per_m": -0.2, "outer_atoms_move_out_from_slab_middle_A": {"Po": -0.43}, "moment_within_spheres_of_topmost_atoms_μB": {"Ti": 0.45}, "their_moment_within_spheres_in_the_crystal_μB": {"Ti": 1.55}}, "structure": {"cell": {"a": 4.161, "c": 6.986}, "sites": [["Ti", "2a", 0, 0, 0], ["Po", "2c", "1/3", "2/3", 0.25]], "relaxed_in": "r²SCAN", "starting_structure": "a measured one from the Crystallography Open Database", "slab": {"atoms": 32, "thickness_A": 14.0, "surface_cell": {"a": 7.33, "b": 8.17, "gamma": 90.0}}}, "ground_state": {"method": "r²SCAN", "program": "dft", "energy_above_hull_meV_per_atom": 142, "magnetic_order": "antiferromagnetic"}, "notes_on_the_results": {"notes": ["Relaxed in a learned potential, the crystal would itself distort in this face's cell. That may have lowered the surface energy by up to 0.29 J/m², so it isn't given as a value. The slab's free planes may have distorted too, so its other values are less sure.", "Relaxing forms new Ti–Ti bonds of 2.70 Å in place of severed ones.", "It moves Ti atoms by up to 2.5 Å, so the values are of a face that has rearranged, and may no longer end as it was cut.", "The slab was started in the crystal's magnetic order, and no other was tried, but the spins of some Ti atoms near a face turned over.", "The slab is bare and stoichiometric. A learned potential (PET-MAD) chose its cut and starting positions, from which r²SCAN relaxed it, with its middle held. A reconstruction may have been missed, and no other thickness was tried.", "The remaining notes are on the crystal's structure and ground state.", "Its volume ends 16% larger and its cell's c ends 6% longer than in the measured structure from which it began, which is beyond the usual error.", "Another structure of this formula, one built by analogy with a form of TiTe, in space group P4/nmm, lies 102 meV per atom below the crystal.", "In its magnetic order, a distortion strains the crystal by up to 1.8% and shifts atoms by up to 0.02 Å, which is averaged out in the structure that is given.", "Spin–orbit coupling takes the ground state's density of states at the Fermi level from 0.69 to 0.49 per eV per atom. So large a change may come from a sharp peak, and is then unreliable."]}, "run_times": {"this_property": ["The learned potential PET-MAD, first guess at the structure, which DFT may not use (8 atoms): 12 s on 4 vCPUs (AMD EPYC).", "The learned potential PET-MAD, screening and relaxations of candidate slabs, 3 runs (at most 96 atoms): from 70 s (1 face) to 6.8 min (13 faces) on 16 vCPUs (AMD EPYC), summing to 9.2 min.", "r²SCAN relaxation in a fixed cell, with its SCF unconverged, 2 runs (64 atoms, 15 k-points, spin-polarised, cell with vacuum): 2.2 to 4.0 h each on 32 vCPUs (Intel Xeon).", "r²SCAN relaxation in a fixed cell, with its SCF unconverged (32 atoms, 25 k-points, spin-polarised, cell with vacuum): 53 min on 16 vCPUs (AMD EPYC).", "r²SCAN relaxation in a fixed cell, out of memory (64 atoms, 15 k-points, spin-polarised, cell with vacuum): 5 s on 32 vCPUs (AMD EPYC).", "r²SCAN relaxation in a fixed cell (32 atoms, 25 k-points, spin-polarised, cell with vacuum, 7 steps): 3.5 h on 32 vCPUs (AMD EPYC).", "r²SCAN relaxation in a fixed cell (16 atoms, 54 k-points, spin-polarised, cell with vacuum, 6 steps): 8.1 min on 16 vCPUs (AMD EPYC).", "r²SCAN single point, 4 runs (spin-polarised): from 51 s (8 atoms, 1,008 k-points) to 43 min (32 atoms, 56 k-points, cell with vacuum) on 16 vCPUs (AMD EPYC), summing to 50 min.", "Together these used 341 vCPU-hours.", "These runs were for 3 cuts of its faces together."]}}